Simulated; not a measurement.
{"formula": "Cu2Ga2Te3Se", "space_group": "C2", "property": "orbital make-up of the electronic states", "method": {"name": "r²SCAN+rVV10, with Löwdin's projections of the states", "program": "our DFT code", "known_error": "In our tests on 61 crystals, our DFT code and VASP agreed within 0.05 eV on a centre and 1 point on a share nine times in ten, but another choice of orbitals often changes a share by 10 to 60% of itself, and typically moves a centre by 0.1 eV, or by 0.3 for an early metal's d and 0.7 for a metal's p."}, "notes": ["Our DFT code projects the states on free atoms' orbitals, made orthogonal by Löwdin's method, and our own script averages over energy, so counts and shares are approximate.", "A shell's centre is the mean energy of the middle 80% of its filled states, over all its element's atoms, and its marks are the means around their 10% and 90% points. Its count includes its share of the bonds, so a formally empty shell has one too.", "Energies are from the valence-band top, and states are counted down to −12 eV, or −17 for Ga 4s, Ga 4p, Te 5s, Te 5p and Se 4p. A shell may have gaps between its marks, so its centre is a mean and needn't be a level. Weight in a distant band can pull a mark far out, and the centre too.", "The shares of the highest filled and the lowest empty state are means over any states that are degenerate with them. Those within 0.3 eV can differ, since a flatter band nearby can outweigh that state.", "The rest of the states lies in shells that aren't named, such as most elements' outer s, or in no orbital, as between the atoms. Most metals' empty p shells aren't projected on, so their neighbours' counts and shares take in part of that weight.", "These states are calculated without spin–orbit coupling, which would split Se 4p and Te 5p.", "The remaining notes are on the crystal's structure and ground state.", "r²SCAN+rVV10 puts Cu's and Ag's filled d levels too high, so such a compound's gap is typically 0.6 to 1.1 eV too narrow, and can close.", "With spin–orbit coupling a gap in r²SCAN+rVV10 is usually too narrow, so it needn't be nearer the real one than the gap without."], "structure": {"cell": {"a": 13.084, "b": 5.904, "c": 5.892, "beta": 116.37}, "sites": [["Cu", "4c", 0.1186, 0, 0.855], ["Ga", "4c", 0.1218, 0.4757, 0.3821], ["Te", "2a", 0, 0.7454, 0], ["Te", "4c", 0.2498, 0.736, 0.7638], ["Se", "2b", 0, 0.2333, 0.5]], "relaxed_in": "r²SCAN+rVV10", "starting_structure": "a calculated one from the Open Quantum Materials Database"}, "values": {"filled_shells": {"Cu 3d": {"electrons_per_atom": 9.8, "centre_eV": -2.31, "lower_mark_eV": -3.6, "upper_mark_eV": -1.2}, "Ga 4s": {"electrons_per_atom": 1.2, "centre_eV": -7.56, "lower_mark_eV": -12.8, "upper_mark_eV": -3.7}, "Ga 4p": {"electrons_per_atom": 1.8, "centre_eV": null, "lower_mark_eV": null, "upper_mark_eV": -1.7}, "Te 5s": {"electrons_per_atom": 1.7, "centre_eV": -11.87, "lower_mark_eV": -12.6, "upper_mark_eV": -7.6}, "Te 5p": {"electrons_per_atom": 4.4, "centre_eV": -3.4, "lower_mark_eV": -6.1, "upper_mark_eV": -0.9}, "Se 4p": {"electrons_per_atom": 4.6, "centre_eV": -4.05, "lower_mark_eV": -6.6, "upper_mark_eV": -1.3}}, "shares_within_0.3_eV_of_the_valence_band_top_percent": {"Te 5p": 48, "Cu 3d": 32, "Se 4p": 13, "Ga 4p": 2, "Te 5s": 1, "the rest": 3}, "shares_within_0.3_eV_of_the_conduction_band_bottom_percent": {"Ga 4s": 31, "Te 5p": 23, "Ga 4p": 10, "Te 5s": 7, "Se 4p": 5, "Cu 3d": 4, "the rest": 20}, "shares_of_the_highest_filled_state_percent": {"Te 5p": 46, "Cu 3d": 32, "Se 4p": 18, "Ga 4p": 1, "the rest": 2}, "shares_of_the_lowest_empty_state_percent": {"Ga 4s": 32, "Te 5s": 17, "Te 5p": 13, "Se 4p": 4, "Ga 4p": 3, "Cu 3d": 1, "the rest": 30}}, "ground_state": {"method": "r²SCAN+rVV10", "program": "our DFT code", "energy_above_hull_meV_per_atom": 12, "magnetic_order": "none"}, "notes_on_the_results": {"notes": ["Part of Ga 4p lies far down, among the s bands, which pull its lower mark down to −12.6 eV, and can pull its centre too, which comes out at −5.51 eV, so neither is given as a value."]}, "run_times": {"this_property": ["Our DFT code, r²SCAN+rVV10 single point with density of states (8 atoms, 6×6×6 k-mesh, 11×11×11 k-mesh for the density of states): 94 s on 16 vCPUs (Intel Xeon)."]}}